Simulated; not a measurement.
{"formula": "Sr2Si2Se5", "space_group": "P2_1/c", "property": "refractive index and optical absorption", "method": {"name": "r²SCAN+rVV10 by independent particles, moved to HSE06's gap, without excitons, local fields, phonons or spin–orbit coupling", "program": "dft", "known_error": "In our tests on 54 crystals with direct gaps over 1.2 eV, it missed the refractive index measured below the gap by 3% on average, while Abbe numbers were about a quarter too high, and absorption near the edge was often only half the measured."}, "notes": ["The onsets share the error of HSE06's gap. In our tests on 150 semiconductors to which it gave 1 to 4 eV, HSE06 missed the measured gap by 0.3 eV on average, and was up to about 1 eV too narrow in ionic ones.", "Coordinates of k are in the reciprocal axes of the conventional cell.", "The remaining notes are on the crystal's structure and ground state.", "The gap in r²SCAN+rVV10 is typically 20 to 30% too narrow, by our tests."], "values": {"refractive_index_at_long_wavelengths": 2.48, "electronic_permittivity": 6.13, "refractive_index_at_589_nm": 2.64, "refractive_index_at_589_nm_by_polarisation": {"nearly perpendicular to the bc plane": 2.59, "along b": 2.64, "at 5° from c": 2.67}, "birefringence_at_long_wavelengths": 0.085, "birefringence_at_589_nm": 0.088, "abbe_number": 12, "onset_of_direct_absorption_at_1_per_μm_eV": 3.04, "onset_above_band_gap_eV": 0.2, "onset_of_direct_absorption_at_10_per_μm_eV": 3.45, "direct_absorption_at_589_nm_per_μm": 0, "efficiency_of_an_ideal_solar_cell_0.5_μm_thick_by_direct_absorption_percent": 3.7}, "structure": {"cell": {"a": 8.367, "b": 12.18, "c": 12.033, "beta": 130.97}, "sites": [["Sr", "4e", 0.0165, 0.1614, 0.4681], ["Sr", "4e", 0.4546, 0.6987, 0.521], ["Si", "4e", 0.161, 0.0507, 0.1583], ["Si", "4e", 0.49, 0.0174, 0.6911], ["Se", "4e", 0.0735, 0.2001, 0.2193], ["Se", "4e", 0.0937, 0.0845, 0.9386], ["Se", "4e", 0.2602, 0.5557, 0.9646], ["Se", "4e", 0.3311, 0.5086, 0.2872], ["Se", "4e", 0.4732, 0.7055, 0.7935]], "relaxed_in": "r²SCAN+rVV10", "starting_structure": "a guess, made by putting other elements into another crystal's structure, and relaxing or resizing it with learned potentials"}, "ground_state": {"method": "r²SCAN+rVV10", "program": "dft", "energy_above_hull_meV_per_atom": 0, "magnetic_order": "none"}, "notes_on_the_results": {"notes": ["Every transition is moved up by 0.51 eV, which makes the least direct gap 3.01 eV, as in HSE06. The band gap in HSE06 is 2.85 eV, and without phonons nothing is absorbed between the two.", "The transition across r²SCAN+rVV10's least direct gap, at a point near k = (0.4, 0, −0.11), is weak: its Kane energy 2|p|²/m is 0.19 eV, as a mean over polarisations. The first transition at that point whose mean Kane energy is 1 eV or more lies 0.46 eV higher.", "Some polarisation reaches 1 per μm at 3.01 eV, and at 3.18 eV all of them do, a spread of 0.17 eV. The first polarisation lies at 18° from a and the last at 17° from c, 84° apart.", "Up to 10 eV, the mean ε₂, smoothed by 0.1 eV, has a peak of 9.9 at 6.5 eV.", "Sunlight (AM1.5G) offers 2.7 mA/cm² above the band gap of 2.85 eV, of which a film 500 nm thick on a mirror, with no reflection at its front, absorbs 1.6 by direct transitions. With only the radiative loss of a perfect absorber with that gap, a film's efficiency would be 3.7%."]}, "run_times": {"this_property": ["HSE06 single point with band energies (36 atoms, 8 k-points, bands at 7 k-points): 58 s on 32 vCPUs (AMD EPYC).", "r²SCAN+rVV10 single point with independent-particle optics (36 atoms, 24 k-points, 423 bands, k·p interpolation between the k-points): 1.7 min on 16 vCPUs (AMD EPYC).", "r²SCAN+rVV10 single point with independent-particle optics (36 atoms, 24 k-points, 1 k-point for the optics, 113 empty bands): 54 s on 16 vCPUs (AMD EPYC).", "Together these used 73 vCPU-minutes."]}}